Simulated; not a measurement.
{"title": "Diffusion of Ir through ZrN, by N vacancies", "series": ["Guests in ZrN, on the N site", "Ir in conducting nitrides, on a non-metal's site"], "method": "Plane-wave PAW DFT in our DFT code, in a neutral periodic cell of the ideal crystal, of fixed size, at 0 K, with no zero-point energy or spin–orbit coupling. The learned potential PET-OMat-S 1.0 proposed starting structures, and gives none of the values. r²SCAN relaxed them with quicker settings: a 2×2×2 k-mesh, a smearing of 0.2 eV, coarser grids, larger cores for a host's late metals, and plane waves that fade out around 390 eV. r²SCAN's energies are single points at those structures, on a 6×6×6 mesh (interpolated from a coarser one) with that cutoff at 570 eV and a search for lower electronic and magnetic states, and are extrapolated from a smearing of 0.1 eV to none. PBEsol, RPBE and optB86b-vdW gave single points on the coarse mesh, with spin only where r²SCAN has moments and with those structures stretched to each one's own lattice, and take r²SCAN's correction for the mesh.", "search": "The potential found 4 forms and tried 42 paths between them. r²SCAN then made 5 relaxations, screened the saddles that could matter by single points, and made 5 climbing-image elastic bands, from bent starts. No saddle's vibrations were calculated. The search allows one vacancy, within 5.9 Å of the guest, and at most one host atom on a wrong site, so it leaves out clusters of vacancies. This is diffusion through the perfect lattice, while in a real film grain boundaries are often much faster.", "definitions": "The migration barrier is the highest saddle of the lowest path found on which the guest can travel without end, over the defect's lowest form. The pair has to travel as a whole, so the vacancy must also get round the guest, or leave it and come back. A binding energy is positive where the two attract. The activation energies are the highest saddle over the lone guest on its site, with and without the cost of making the vacancy, and hold at low temperature while few guests are paired. But where a vacancy costs less than the binding energy, most guests on these sites are paired in equilibrium, so the one with equilibrium vacancies counts from the pair, and equals the migration barrier. Clusters aren't allowed for. A guest that prefers another sort of site has to pay that difference too. A removed host atom goes to a reservoir at either of two limits. Each is where the host meets that pure element (hexagonal close-packed Zr; N₂ gas) or, if that comes first, where the other element's vacancies cost nothing. Each method has its own limits, which are named as in r²SCAN. These are outer bounds, which ignore antisites, the host's other compounds and any that the guest would form. A relaxation volume is by how much the defect would swell a free crystal, and directions are on the conventional cell's three axes.", "known_errors": "Against measurements, the main method's activation energies with equilibrium vacancies, taken at a pure element's chemical potential or midway between the two and not at these records' narrower limits, were 51% off on average (2.25 eV, and at worst 101% too high, for Mo in MoSi₂) for 10 cases in TiC, ZrC, NbC, NiAl, MoSi₂, TiSi₂, CoSi₂ and TiN, and 9 were too high. That misses our mark for the values. The other functionals erred alike. The cell's size and the search's limits explain a part. The rest, which wasn't tested, is probably that real samples are off stoichiometry, and diffuse by clusters of defects or along boundaries. So diffusion in a real film may be many decades faster. The barrier wasn't checked apart from the other terms. In tests, a final mesh 1.6 times as dense moved 9 barriers by 0.01 eV on average (0.4% of their size, and 0.03 eV at most), and 21 vacancies' formation energies by 0.03 eV on average (1.4% of their size, and 0.13 eV at most). Cells of twice the size moved 14 barriers by 0.09 eV on average (3.0% of their size, and 0.39 eV at most), and 12 vacancies' formation energies by 0.07 eV on average (2.3% of their size, and 0.29 eV at most). VASP in our DFT code's place moved 7 barriers by 0.01 eV on average (0.3% of their size, and 0.02 eV at most), and 4 vacancies' formation energies by 0.01 eV on average (0.3% of their size, and 0.02 eV at most). The search can miss a lower path or form. Of 53 routes that a test searched again, twice as hard and with other potentials, 4 ended with a saddle or a resting form over 0.1 eV lower, and 2 with one that much higher, by up to 23% of the barrier. Binding energies are less sure in proportion. The denser mesh moved 7 of them by 0.03 eV on average (9% of their size, and 0.06 eV at most), and the larger cells moved 10 by 0.04 eV (10%, and 0.14 eV at most).", "host": {"name": "ZrN", "structure": "rock salt", "space_group": "Fm-3m (225)", "r²SCAN lattice constants, Å": [4.586, 4.586, 4.586], "r²SCAN bulk modulus, GPa": 262, "supercell": "128 sites, at least 12.97 Å from their images", "formation energy, eV per atom": {"r²SCAN": -1.94, "PBEsol": -1.94, "RPBE": -1.54, "optB86b-vdW": -1.95}, "r²SCAN mean Bader charges, e": {"Zr": 1.98, "N": -1.98}, "r²SCAN chemical potentials, in eV from the pure elements'": {"Zr-rich (where N vacancies cost nothing)": {"Zr": -0.4, "N": -3.48}, "N-rich (where Zr vacancies cost nothing)": {"Zr": -2.62, "N": -1.26}}}, "values": {"migration barrier, eV": {"r²SCAN": 3.37, "PBEsol": 3.49, "RPBE": 3.09, "optB86b-vdW": 3.43}, "vacancy's formation energy, eV": {"against pure N": {"r²SCAN": 3.48, "PBEsol": 3.4, "RPBE": 2.63, "optB86b-vdW": 3.5}, "Zr-rich (where N vacancies cost nothing)": {"r²SCAN": 0.0, "PBEsol": 0.0, "RPBE": 0.0, "optB86b-vdW": 0.0}, "N-rich (where Zr vacancies cost nothing)": {"r²SCAN": 2.21, "PBEsol": 2.97, "RPBE": 1.97, "optB86b-vdW": 2.82}}, "activation energy with equilibrium vacancies, eV": {"Zr-rich (where N vacancies cost nothing)": {"r²SCAN": 3.37, "PBEsol": 3.49, "RPBE": 3.09, "optB86b-vdW": 3.43}, "N-rich (where Zr vacancies cost nothing)": {"r²SCAN": 5.57, "PBEsol": 6.43, "RPBE": 5.05, "optB86b-vdW": 6.23}}, "binding energy of the lowest pair, eV": {"r²SCAN": 0.02, "PBEsol": 0.03, "RPBE": 0.02, "optB86b-vdW": 0.02}, "activation energy at a fixed concentration of vacancies, eV": {"r²SCAN": 3.35, "PBEsol": 3.46, "RPBE": 3.07, "optB86b-vdW": 3.41}, "r²SCAN binding energy of a pair 5.62 Å apart, eV": 0.02, "the path's highest hop that moves the guest": {"in which": "the guest moves 3.06 Å", "its top over the lowest pair, eV": {"r²SCAN": 2.63, "PBEsol": 2.57, "RPBE": 2.44, "optB86b-vdW": 2.6}}, "directions": "That barrier is for travel in all three dimensions.", "agreement": "r²SCAN, PBEsol, RPBE and optB86b-vdW put the migration barrier from 3.09 to 3.49 eV, a spread of 12% of r²SCAN's value."}, "rates": {"about": "Each is log₁₀ of a rate in s⁻¹, as ν exp(−E/kT) with that functional's energy. ν is 10 THz, the frequency in a sine-shaped well of the limiting hop's r²SCAN height, length and mass. That leaves out the entropy and the number of equivalent hops, which can add two or more decades, and an error of 0.1 eV is 0.75 decades at 400 °C.", "one pair's passages over the highest saddle": {"100 °C": {"r²SCAN": -32.5, "PBEsol": -34.1, "RPBE": -28.7, "optB86b-vdW": -33.3}, "400 °C": {"r²SCAN": -12.2, "PBEsol": -13.1, "RPBE": -10.1, "optB86b-vdW": -12.7}, "800 °C": {"r²SCAN": -2.8, "PBEsol": -3.4, "RPBE": -1.5, "optB86b-vdW": -3.1}}}, "the lowest form, in r²SCAN": {"form": "The guest is on a site of N, 0.0 Å from its centre. Empty site: N (5.6 Å from the guest).", "guest's nearest atoms' distances, Å": {"Zr": [2.47, 2.47, 2.48, 2.48, 2.48, 2.49]}, "guest's Bader charge, e": -1.97, "guest's Bader volume, Å³": 21.7, "guest's moment, μB": 0.0, "relaxation volume, Å³": 17.3, "atoms around the guest (x y z from it, Å)": "Zr -2.47 0.00 0.00; Zr 0.00 -2.47 0.00; Zr 0.01 0.01 -2.48; Zr 0.01 2.48 0.01; Zr 2.48 0.01 0.01; Zr 0.02 0.02 2.49; N -2.33 -2.33 0.00; N 0.00 2.34 2.32; N 2.34 0.00 2.32; N -2.33 0.01 2.33; N 0.01 -2.33 2.33; N -2.33 0.00 -2.33; N 0.00 -2.33 -2.33; N 2.33 2.33 -0.02; N 0.00 2.34 -2.33; N 2.34 0.00 -2.33; N -2.33 2.34 0.00; N 2.34 -2.33 0.00"}, "the highest saddle, in r²SCAN": {"on a hop in which": "an atom of N moves 3.25 Å", "that atom's nearest atoms' distances, Å": {"Zr": [1.96, 1.96, 2.1, 2.49]}, "guest's nearest atoms' distances, Å": {"Zr": [2.46, 2.46, 2.47, 2.47, 2.52, 2.53]}, "guest's Bader charge, e": -2.09, "guest's Bader volume, Å³": 22.7, "guest's moment, μB": 0.0, "relaxation volume, Å³": 25.2, "atoms around the guest (x y z from it, Å)": "Zr -0.01 2.45 -0.18; Zr -0.03 -0.09 2.46; Zr 2.47 -0.09 -0.09; Zr -2.47 -0.07 -0.07; Zr -0.01 -2.52 -0.07; Zr -0.01 -0.09 -2.52; N 2.44 -0.18 2.17; N 2.36 2.26 -0.15; N -2.36 2.26 -0.10; N -2.35 -0.08 2.28; N 0.00 -2.41 2.27; N -0.02 2.27 -2.41; N 2.32 -0.08 -2.41; N 2.33 -2.40 -0.07; N -2.34 -2.39 -0.07; N -2.35 -0.07 -2.40; N -0.01 -2.39 -2.39"}, "path": {"about": "Energies here are r²SCAN's with the quicker settings, over form A, which is the lowest with the final ones. These hops can be repeated without end, and each round advances the guest by 1.62 Å along [1 0 1] on average.", "forms": {"A": {"energy, eV": 0.0, "form": "The guest is on a site of N, 0.0 Å from its centre. Empty site: N (5.6 Å from the guest)."}, "B": {"energy, eV": -0.02, "form": "The guest is on a site of N, 0.09 Å from its centre. Empty site: N (3.2 Å from the guest)."}}, "hops": [{"from": "B", "to": "A", "in which": "an atom of N moves 3.25 Å", "top, eV": 3.35}, {"from": "A", "to": "B", "in which": "an atom of N moves 3.25 Å", "top, eV": 3.35}, {"from": "B", "to": "B", "in which": "the guest moves 3.06 Å", "top, eV": 2.58}]}, "run_times": ["r²SCAN relaxation of the perfect supercell, in our DFT code (128 atoms): 57 s on 16 vCPUs (AMD EPYC).", "r²SCAN single points at the full cutoff, on the fine mesh with a search for lower electronic states, and on the coarse mesh, in our DFT code, 2 runs (127 to 128 atoms): 404 to 583 s each on 32 vCPUs (AMD EPYC).", "single points in PBEsol, RPBE, optB86b-vdW, in our DFT code, 2 runs (127 to 128 atoms): 198 to 219 s each on 8 vCPUs (AMD EPYC, Intel Xeon).", "relaxations of a reference crystal or molecule in each functional, in our DFT code, 8 runs (1 to 2 atoms): 7 to 32 s each on 8 vCPUs (AMD EPYC, Intel Xeon).", "a search for forms and paths with the learned potential PET-OMat-S 1.0, which only proposes structures (127 atoms): 528 s on 8 vCPUs (Intel Xeon).", "a stretch of the search for the lowest path, which is many r²SCAN relaxations and elastic bands, in our DFT code (127 atoms): 89 s on one H100.", "r²SCAN single points at the full cutoff, on the fine mesh with a search for lower electronic states, and on the coarse mesh, in our DFT code, 6 runs (127 to 128 atoms): 40 to 48 s each on one H100.", "single points in PBEsol, RPBE, optB86b-vdW, in our DFT code, 2 runs (127 to 128 atoms): 11 to 34 s each on one H100.", "a search for single sites' forms with the learned potential PET-OMat-S 1.0, which only proposes structures, 2 runs (127 to 128 atoms): 66 to 353 s each on 4 vCPUs (AMD EPYC, Intel Xeon).", "r²SCAN relaxations of one site, in our DFT code, 2 runs (127 to 128 atoms): 57 to 264 s each on 8 vCPUs (AMD EPYC, AMD EPYC 9755)."]}